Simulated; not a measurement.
{"formula": "TiMnCoGe", "space_group": "F-43m", "property": "relaxed structure and formation energy", "method": {"name": "r²SCAN", "program": "dft", "known_error": "On alloys and other crystals with few anions or none in our tests, it missed measured formation enthalpies by 0.05 eV per atom and volumes by 1.5% on average. Its competing phases and elements may have used one too. Put on one zero, their energies agreed within 0.13 meV per atom in nine of ten, but about one magnetic run in fifty ended in another state."}, "notes": ["A learned potential took the relaxation's first steps, and DFT finished it. No distortion of lower symmetry was looked for, except any that an order of spins or orbitals brings, so the crystal may be unstable against one.", "The hull is built from a list of measured and predicted phases of these elements, in the same method. Most of those were relaxed by a learned potential and then loosely by DFT, which in a few left the potential's cell as it was.", "In our tests the cohesive energies of 22 transition metals missed by 0.4 eV per atom on average, and a compound carries its elements' errors in proportion.", "Our list of phases has no other structure of this formula, so none was compared.", "r²SCAN puts the magnetic metals Cr, Fe and Co too low in energy beside many of their compounds, so one that has been made can seem unstable, most of all where that element is among its competing phases. In our tests, the formation energies of CoSb, Co₂P, Zr₂Co, HfCo₂, FeGe, FeSi and Cr₃Si lay about 0.1 to 0.2 eV per atom above measured ones, but those of Pt's alloys with Cr or Fe (CrPt₃, FePt, FePt₃ and Fe₃Pt) lay about as far below.", "In an intermetallic compound, boride, carbide or silicide of a transition metal, the gap in r²SCAN can be too wide as well as too narrow."], "caution": "Some of these results are doubtful; see the notes after them.", "structure": {"cell": {"a": 5.768}, "sites": [["Ti", "4a", 0, 0, 0], ["Mn", "4c", 0.25, 0.25, 0.25], ["Co", "4d", 0.75, 0.75, 0.75], ["Ge", "4b", 0.5, 0.5, 0.5]], "relaxed_in": "r²SCAN", "before_relaxation": {"source": "a calculated one from the Open Quantum Materials Database", "space_group": "F-43m", "cell": {"a": 5.8}, "sites": [["Ti", "4a", 0, 0, 0], ["Mn", "4c", 0.25, 0.25, 0.25], ["Co", "4d", 0.75, 0.75, 0.75], ["Ge", "4b", 0.5, 0.5, 0.5]]}}, "values": {"formation_energy_eV_per_atom": -0.325, "energy_above_hull_meV_per_atom": 172, "cohesive_energy_eV_per_atom": 4.45, "band_gap_eV": 0.34, "gap_is_direct": false, "least_direct_gap_eV": 0.46, "density_g_per_cm3": 8.11, "volume_Å3_per_atom": 12.0, "magnetic_order": "none", "dimensions_of_bonding": 3, "is_polar": false, "nearest_neighbours_Å": {"Mn–Ge": 2.5, "Ti–Co": 2.5, "Ti–Mn": 2.5}, "neighbours": {"Ti": "4 Mn at 2.50 Å, 4 Co at 2.50 Å and 6 Ge at 2.88 Å", "Mn": "4 Ge at 2.50 Å, 4 Ti at 2.50 Å and 6 Co at 2.88 Å", "Co": "4 Ti at 2.50 Å, 4 Ge at 2.50 Å and 6 Mn at 2.88 Å", "Ge": "4 Mn at 2.50 Å, 4 Co at 2.50 Å and 6 Ti at 2.88 Å"}, "lowest_mixture_of_other_formulas": [{"formula": "TiMnGe", "space_group": "P-62m", "share_of_atoms": 0.45, "formation_energy_eV_per_atom": -0.582, "structure_is_from": "the Materials Project"}, {"formula": "Co2TiGe", "space_group": "Fm-3m", "share_of_atoms": 0.4, "formation_energy_eV_per_atom": -0.504, "structure_is_from": "the Materials Project"}, {"formula": "Mn2Co", "space_group": "I4/mmm", "share_of_atoms": 0.15, "formation_energy_eV_per_atom": -0.227, "structure_is_from": "our own calculations"}], "energy_above_that_mixture_meV_per_atom": 172}, "notes_on_the_results": {"notes": ["With a gap as narrow as this crystal's, r²SCAN can put the wrong valley lowest, as it does in Ge.", "The formation energy is relative to ω-Ti (lower in r²SCAN than its usual form), antiferromagnetic δ-Mn (lower in r²SCAN than its usual form), ferromagnetic fcc Co (lower in r²SCAN than its usual form) and diamond Ge.", "No lower state came from starting with parallel or opposed spins.", "The band gap is indirect, from Γ to X. The least direct gap lies at Γ."]}, "run_times": {"relaxation_and_ground_state": ["The learned potential PET-OMat, first guess at the structure, which DFT may not use (4 atoms): 7 s on 4 vCPUs (AMD EPYC).", "r²SCAN single point, 7 runs: from 7 s (4 atoms, 6×6×6 k-mesh, spin-polarised) to 32 s (8 atoms, 256 k-points, spin-polarised, light settings) on 4 vCPUs (AMD EPYC), summing to 98 s.", "r²SCAN relaxation (4 atoms, 7×7×7 k-mesh, 5 steps): 7 s on 4 vCPUs (AMD EPYC).", "r²SCAN single point (4 atoms, 8×8×8 k-mesh, spin-polarised, light settings): 17 s on 4 vCPUs (AMD EPYC).", "r²SCAN single point with band energies, 3 runs (4 atoms, 8×8×8 k-mesh): from 6 s (bands at 6 k-points) to 12 s (bands at 97 k-points) on 4 vCPUs (AMD EPYC), summing to 28 s.", "Together these used 10 vCPU-minutes."]}}